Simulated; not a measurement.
{"formula": "CuCo4GaS8", "space_group": "F-43m", "property": "Pockels effect", "method": {"name": "r²SCAN perturbation theory for χ⁽²⁾, the Raman tensors, the Born charges and the vibrations at Γ, in a clamped cell at 0 K and at low optical frequency", "program": "The DFT code, with our own scripts for combining those by Veithen, Gonze and Ghosez's formula", "known_error": "In our tests on three crystals whose gaps in r²SCAN are under 1.5 eV, CdSe's r was 0.9 times the measured one, GaAs's 1.4 times, and CuCl's had the wrong sign."}, "notes": ["r is in Voigt's notation, with x, y and z along a, b and c. Symmetry gives the entries that aren't listed, and all change sign in the inverted crystal.", "Each largest value is over all polarisations of the light and directions of the field. The field's sense, which isn't given, is the one that makes r positive, and its parts' signs follow that.", "A field E changes the refractive index n by −n³rE/2.", "Copper's filled 3d levels lie too high in r²SCAN, which often makes the gap far too narrow, so the electrons' response may be several times too large.", "A direction in square brackets is a lattice vector's.", "The remaining notes are on the crystal's structure and ground state.", "r²SCAN puts Cu's and Ag's filled d levels too high, so such a compound's gap is typically 0.6 to 1.1 eV too narrow, and can close."], "values": {"largest_r_pm_per_V": 0.8, "largest_n3r_pm_per_V": 41.9, "largest_n3r_over_the_permittivity_along_the_field_pm_per_V": 2.86, "of_the_largest_r": {"light_polarised": "along [111]", "field": "along [111]", "electrons_part_pm_per_V": 0.65, "ions_part_pm_per_V": 0.15, "clamped_permittivity_along_the_field": 14.6, "vibrations_that_give_most": [{"frequency_cm-1": 335, "part_pm_per_V": 0.14, "kinetic_energy": "79% on S and 10% on Co"}, {"frequency_cm-1": 154, "part_pm_per_V": -0.11, "kinetic_energy": "45% on Ga, 21% on Co, 20% on S and 14% on Cu"}, {"frequency_cm-1": 398, "part_pm_per_V": 0.06, "kinetic_energy": "64% on S and 32% on Co"}]}, "r_pm_per_V": {"r41": -0.69}, "electrons_parts_pm_per_V": {"r41": -0.56}, "ions_parts_pm_per_V": {"r41": -0.13}, "refractive_index": 3.743}, "structure": {"cell": {"a": 9.534}, "sites": [["Cu", "4a", 0, 0, 0], ["Co", "16e", 0.6277, 0.6277, 0.6277], ["Ga", "4c", 0.25, 0.25, 0.25], ["S", "16e", 0.3886, 0.3886, 0.3886], ["S", "16e", 0.8615, 0.8615, 0.8615]], "relaxed_in": "r²SCAN", "starting_structure": "a guess, made by putting other elements into another crystal's structure, and relaxing or resizing it with learned potentials"}, "ground_state": {"method": "r²SCAN", "program": "dft", "energy_above_hull_meV_per_atom": 0, "magnetic_order": "none"}, "notes_on_the_results": {"notes": ["The electrons' response keeps r²SCAN's own gap, which is about 0.9 eV on its k-mesh, though a mesh can miss the band edges. The cell is clamped, as above its acoustic resonances, so the part that a piezoelectric strain adds is left out.", "The product n³r is largest for about the same light and field as r.", "The ratio of n³r to the clamped permittivity along the field is largest for about the same light and field as r."]}, "run_times": {"this_property": ["r²SCAN DFPT Raman tensors and χ⁽²⁾ with their ground state (14 atoms, 4×4×4 k-mesh, 6×6×6 k-mesh for the density and further k-points of its own for the field's response): 60 s on 16 vCPUs (AMD EPYC).", "r²SCAN DFPT Γ-point phonons, permittivity and Born charges with their ground state (14 atoms, 5×5×5 k-mesh, further k-points of its own for the field's response): 1.7 min on 16 vCPUs (Intel Xeon).", "Together these used 43 vCPU-minutes."]}}